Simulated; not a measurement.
{"formula": "Ge3As2Se6", "space_group": "R-3m", "property": "phonon spectrum", "method": {"name": "harmonic phonons by finite displacements in r²SCAN+rVV10", "program": "Our DFT code for the forces and phonopy 4.13 for the interpolation, with our own scripts for the force constants and sums", "known_error": "In our tests of r²SCAN, 11 of 136 crystals with a measured structure had an imaginary mode, and in 7 crystals whose lowest mode was at 20i to 73i cm⁻¹, VASP's lay within 9 cm⁻¹ of it."}, "notes": ["The force constants are from frozen waves at 4 distinct wavevectors, on a superlattice that is at least 7 Å across. One 10.5 Å across wasn't run, since it might have passed our limits on one calculation's memory, time or number of runs.", "The LO–TO splitting is from Born charges and ε∞ found by perturbation theory in our DFT code with r²SCAN.", "The zone's boundary is listed only where a wave doubles the cell.", "The dispersion's lines are in the reciprocal axes of the conventional cell, and run from Γ up to the wave that doubles the primitive cell. A point with * is interpolated, which is least sure for the lowest branches, and can make a real mode imaginary. At ζ = 0 the longitudinal modes have their shift for that direction. On a superlattice under 10 Å across, a low mode with * can be off by half or more, as one was in our test of HfVGe.", "A negative frequency is an imaginary one.", "Wavevectors q are in the reciprocal axes of the conventional cell."], "caution": "Some of these results are doubtful; see the notes after them.", "structure": {"cell": {"a": 3.868, "c": 57.085}, "sites": [["Ge", "3a", 0, 0, 0], ["Ge", "6c", 0, 0, 0.2751], ["As", "6c", 0, 0, 0.4504], ["Se", "6c", 0, 0, 0.0863], ["Se", "6c", 0, 0, 0.1919], ["Se", "6c", 0, 0, 0.3621]], "relaxed_in": "r²SCAN+rVV10", "starting_structure": "a calculated one from the Alexandria database"}, "values": {"has_imaginary_modes": true, "most_imaginary_frequency_cm-1": -83, "most_imaginary_at": "Γ", "highest_frequency_cm-1": 231, "optical_frequencies_at_gamma_cm-1": [-83, -83, -12, -12, 48, 48, 50, 74, 74, 77, 77, 78, 93, 93, 114, 114, 116, 124, 137, 137, 144, 144, 144, 144, 148, 161, 194, 198, 228, 231], "frequencies_at_zone_boundary_cm-1": {"q = (0, 0, 3/2)": [-69, -69, -23, -23, 17, 17, 21, 41, 48, 48, 55, 55, 75, 75, 83, 93, 93, 114, 119, 119, 136, 136, 143, 143, 145, 145, 146, 161, 174, 193, 198, 229, 230], "q = (1/2, 0, 1/2)": [-55, -51, -26, 17, 63, 63, 73, 82, 84, 84, 86, 93, 95, 95, 97, 101, 106, 109, 115, 117, 126, 126, 133, 139, 143, 143, 144, 148, 154, 160, 180, 205, 205], "q = (0, 1/2, 1)": [-53, -50, -41, 24, 63, 67, 73, 78, 84, 87, 88, 92, 92, 96, 99, 102, 106, 110, 114, 119, 124, 125, 133, 139, 141, 143, 144, 148, 154, 160, 180, 205, 205]}, "dispersion_cm-1": {"(ζ, 0, 0)": {"ζ = 0": [-83, -12, -12, 0, 0, 0, 48, 48, 50, 74, 74, 77, 77, 78, 93, 93, 111, 114, 116, 124, 137, 137, 143, 144, 144, 144, 148, 161, 172, 194, 198, 228, 231], "ζ = 3/4*": [31, 42, 44, 53, 71, 75, 76, 76, 83, 87, 89, 89, 96, 100, 106, 109, 115, 115, 118, 122, 127, 127, 130, 130, 134, 139, 145, 164, 172, 177, 184, 201, 205], "ζ = 3/2": [-53, -50, -41, 24, 63, 67, 73, 78, 84, 87, 88, 92, 92, 96, 99, 102, 106, 110, 114, 119, 124, 125, 133, 139, 141, 143, 144, 148, 154, 160, 180, 205, 205]}, "(ζ, ζ, 0)": {"ζ = 0": [-83, -12, -12, 0, 0, 0, 48, 48, 50, 74, 74, 77, 77, 78, 93, 93, 111, 114, 116, 124, 137, 137, 143, 144, 144, 144, 148, 161, 172, 194, 198, 228, 231], "ζ = 1/3*": [51, 52, 57, 65, 65, 76, 76, 90, 91, 97, 100, 103, 109, 110, 110, 123, 124, 125, 126, 126, 126, 127, 128, 129, 132, 133, 134, 136, 136, 144, 146, 162, 162], "ζ = 1/2": [-53, -50, -41, 24, 63, 67, 73, 78, 84, 87, 88, 92, 92, 96, 99, 102, 106, 110, 114, 119, 124, 125, 133, 139, 141, 143, 144, 148, 154, 160, 180, 205, 205]}, "(0, 0, ζ)": {"ζ = 0": [-83, -83, -12, -12, 0, 0, 0, 48, 48, 50, 74, 74, 77, 77, 79, 93, 93, 114, 114, 116, 137, 137, 144, 144, 144, 144, 145, 161, 173, 194, 198, 229, 231], "ζ = 3/4*": [-77, -77, -17, -17, 11, 11, 13, 46, 48, 48, 67, 67, 75, 75, 81, 93, 93, 115, 117, 117, 137, 137, 143, 143, 145, 145, 146, 161, 174, 194, 198, 229, 230], "ζ = 3/2": [-69, -69, -23, -23, 17, 17, 21, 41, 48, 48, 55, 55, 75, 75, 83, 93, 93, 114, 119, 119, 136, 136, 143, 143, 145, 145, 146, 161, 174, 193, 198, 229, 230]}}, "density_of_states": {"bin_width_cm-1": 20, "percent_of_modes": [1, 4, 5, 11, 18, 15, 22, 9, 5, 4, 2, 0], "percent_imaginary": 2.2}, "mean_frequency_cm-1": null, "zero_point_energy_meV_per_atom": null, "vibrational_entropy_J_per_K_mol_atoms": null, "isochoric_heat_capacity_J_per_K_mol_atoms": null}, "ground_state": {"method": "r²SCAN+rVV10", "program": "our DFT code", "energy_above_hull_meV_per_atom": 112, "magnetic_order": "none"}, "notes_on_the_results": {"notes": ["There are imaginary modes at 4 of the 4 wavevectors that were calculated. The lowest calculated mode is 83i cm⁻¹ at Γ. It has 44% of its kinetic energy on Se, 30% on As and 26% on Ge, and moves the atoms mostly perpendicular to c. As moves furthest. So the crystal would distort at 0 K, unless zero-point motion prevents it. Heat can make such a structure stable, which harmonic phonons can't show.", "The optical frequencies at Γ are without the shift of the longitudinal modes, which takes none above the highest.", "The sums over the modes don't count as values, since they need every mode to be real. With every imaginary mode, which is 2.2% of all, taken as a real one of the same size, the sums over the zone give a mean frequency of 111 cm⁻¹, a zero-point energy of 20.6 meV per atom, and at 298 K an entropy of 43.4 and a heat capacity of 24.3 J/(K·mol of atoms).", "The remaining notes are on the crystal's structure and ground state.", "In r²SCAN+rVV10, a gap as narrow as this crystal's is often half the real one, or less."]}, "run_times": {"this_property": ["Our DFT code, r²SCAN+rVV10 single point, 43 runs: from 10 s (11 atoms, 392 k-points) to 1.8 min (22 atoms, 196 k-points) on 16 vCPUs (AMD EPYC), summing to 52 min.", "Our DFT code, r²SCAN DFPT permittivity and Born charges with their ground state (11 atoms, 196 k-points, 392-point k-mesh for the density and further k-points of its own for the field's response): 1.8 min on 16 vCPUs (AMD EPYC).", "phonopy, phonon spectrum and thermal properties from given force constants (11 atoms): 3 s on 4 vCPUs (AMD EPYC).", "phonopy, phonon density of states from given force constants (11 atoms): 2 s on 4 vCPUs (AMD EPYC).", "phonopy, phonon dispersion from given force constants (11 atoms): 2 s on 4 vCPUs (AMD EPYC).", "Together these used 14 vCPU-hours."]}}